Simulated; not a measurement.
{"formula": "RbCl2F7", "space_group": "P-1", "property": "spin–orbit splittings at the band edges", "method": {"name": "r²SCAN with spin–orbit coupling", "program": "dft", "known_error": "In our tests on 11 semiconductors with no atom heavier than tellurium, r²SCAN's split-off energies were typically 5% under the measured ones (in Carrier and Wei, arXiv:cond-mat/0403409), while its gaps are usually too narrow, and its spin splittings have had only one test against measurement (Sakano et al., arXiv:1205.3005)."}, "notes": ["The bands, and so the gap, were made self-consistent with spin–orbit coupling, with no atom moved.", "The crystal has an inversion, which with time reversal keeps every level twofold, so no band's spins are split.", "Coordinates of k are in the reciprocal axes of the conventional cell.", "The remaining notes are on the crystal's structure and ground state.", "The gap of a halide in r²SCAN is typically 25 to 35% too narrow, by our tests."], "caution": "The crystal's structure or ground state is in some doubt; see the notes after the results.", "structure": {"cell": {"a": 7.726, "b": 7.152, "c": 7.917, "alpha": 110.82, "beta": 119.14, "gamma": 96.87}, "sites": [["Rb", "2i", 0.0795, 0.2912, 0.2918], ["Cl", "2i", 0.248, 0.3211, 0.8485], ["Cl", "2i", 0.4538, 0.9206, 0.6596], ["F", "2i", 0.1366, 0.4318, 0.9739], ["F", "2i", 0.1801, 0.77, 0.5216], ["F", "2i", 0.2342, 0.1188, 0.9253], ["F", "2i", 0.2516, 0.5272, 0.7711], ["F", "2i", 0.2682, 0.9447, 0.2028], ["F", "2i", 0.3883, 0.193, 0.6851], ["F", "2i", 0.4969, 0.6856, 0.6158]], "relaxed_in": "r²SCAN", "starting_structure": "a guess, made by putting other elements into another crystal's structure, and relaxing or resizing it with learned potentials"}, "values": {"r²SCAN_gap_without_the_coupling_eV": 3.34, "r²SCAN_gap_with_the_coupling_eV": 3.34, "valence_top_at": "near k = (−0.42, 0.17, 0.5)", "conduction_bottom_at": "zone-boundary point k = (0.5, 0.5, −0.5)", "valence_spin_splitting_meV": 0, "valence_spin_splitting_coefficient_α_eV_Å": 0, "conduction_spin_splitting_meV": 0, "conduction_spin_splitting_coefficient_α_eV_Å": 0}, "ground_state": {"method": "r²SCAN", "program": "dft", "energy_above_hull_meV_per_atom": 3, "magnetic_order": "none"}, "notes_on_the_results": {"notes": ["Without the coupling, neither edge is a threefold level that lies clear of the other bands, so no split-off energy is given.", "The remaining notes are on the crystal's structure and ground state.", "The crystal's relaxation moved far from the starting structure."]}, "run_times": {"this_property": ["r²SCAN+SOC single point with band energies (20 atoms, 36 k-points, with a search for the band edges over many further k-points): 27 s on 16 vCPUs (Intel Xeon)."]}}